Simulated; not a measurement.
{"formula": "MgNb2O4", "space_group": "Pbcm", "property": "surface energy and band edges", "of": {"face": "(0 1 0)", "termination": "half a plane of Mg, with 2 O at 1.42 Å beneath it as cut"}, "method": {"name": "r²SCAN on a slab, with HSE06 for the band edges that are marked so", "program": "dft", "known_error": "In our tests on ten faces, ionisation energies were on average 0.4 eV off in HSE06 and 0.8 in r²SCAN, and up to 1.1 and 1.7 too low (MgO), and seven faces' affinities 0.3 and 0.4 eV off on average, and up to 0.9 and 1.2; the surface energy is untested."}, "notes": ["The band edges given are the crystal's own.", "The surface stress is rough: in our test on one face of a metal, it went from 0.8 to 1.9 N/m with the mesh and the thickness.", "The cut leaves half of one plane on each side, and a face that ends in a whole plane can have very different values.", "The cut breaks 20.8 Mg–O (2.07 to 2.24 Å) bonds per nm², for the two new faces together.", "The slab is bare and stoichiometric. A learned potential (PET-OMat) chose its cut and starting positions, from which r²SCAN relaxed it, with its middle held. A reconstruction may have been missed.", "The remaining notes are on the crystal's structure and ground state.", "The crystal lies 37 meV per atom above another structure of this formula, one from our own calculations in space group Pnnm.", "The gap in r²SCAN is typically 20 to 30% too narrow, by our tests."], "caution": "Some of these results are doubtful; see the notes after them.", "structure": {"cell": {"a": 4.997, "b": 11.007, "c": 5.773}, "sites": [["Mg", "4d", 0.1876, 0.0034, 0.25], ["Nb", "4c", 0.344, 0.25, 0], ["Nb", "4d", 0.1603, 0.7443, 0.25], ["O", "4d", 0.477, 0.866, 0.25], ["O", "4d", 0.4948, 0.1298, 0.25], ["O", "8e", 0.0082, 0.1267, 0.5032]], "relaxed_in": "r²SCAN", "starting_structure": "a guess, made by putting other elements into another crystal's structure, and relaxing or resizing it with learned potentials", "slab": {"atoms": 112, "thickness_A": 22.0, "surface_cell": {"a": 5.77, "b": 9.99, "gamma": 90.0}}}, "values": {"surface_energy_J_per_m2": 1.52, "ionisation_energy_eV": 2.9, "electron_affinity_eV": 1.41, "ionisation_energy_hse06_eV": 2.87, "electron_affinity_hse06_eV": 0.86, "work_function_eV": 3.02, "gap_at_face_eV": 0.0, "tensile_surface_stress_averaged_over_directions_N_per_m": -2.0, "outer_atoms_move_out_from_slab_middle_A": {"Mg": -0.29}}, "ground_state": {"method": "r²SCAN", "program": "dft", "energy_above_hull_meV_per_atom": 37, "magnetic_order": "none"}, "notes_on_the_results": {"notes": ["The face has states of its own at the Fermi level. Moments or a larger reconstruction could open a gap and lower the energy.", "In the slab's middle the Fermi level lies 0.1 eV under the crystal's gap. In a thick crystal, charge would pass between the face and the inside and bend the bands, so the ionisation energy and the affinity may be too low by about as much.", "HSE06 was run on a mesh that is coarse for a slab with no gap, so its band edges are less sure.", "Another cut of this face gives 1.46 J/m²."]}, "run_times": {"this_property": ["The learned potential PET-OMat, first guess at the structure, which DFT may not use (28 atoms): 8 s on 4 vCPUs (Intel Xeon).", "The learned potential PET-OMat, screening and relaxations of candidate slabs, 4 runs: from 2.0 min (at most 128 atoms, 1 face) to 11 min (at most 128 atoms, 12 faces) on 16 vCPUs (AMD EPYC), summing to 22 min.", "r²SCAN relaxation in a fixed cell, 18 runs (cell with vacuum): from 9 s (28 atoms, 12 k-points, 6 steps) to 3.0 min (84 atoms, 24 k-points, 6 steps) on 16 vCPUs, summing to 21 min.", "r²SCAN single point, 28 runs: from 7 s (28 atoms, 120 k-points) to 3.7 min (140 atoms, 50 k-points, cell with vacuum) on 16 vCPUs, summing to 31 min.", "r²SCAN single point, 2 runs (28 atoms): 13 s (12 k-points, cell with vacuum) and 14 s (50 k-points) on 4 vCPUs (AMD EPYC).", "r²SCAN single point with band energies, 6 runs (cell with vacuum): from 38 s (56 atoms, 30 k-points, bands at 28 k-points) to 8.4 min (140 atoms, 50 k-points, bands at 18 k-points) on 16 vCPUs, summing to 20 min.", "r²SCAN single point with band energies, 2 runs (28 atoms, bands at 1 k-point): 12 s (30 k-points) and 17 s (64 k-points) on 4 vCPUs (AMD EPYC).", "HSE06 single point with band energies (28 atoms, 64 k-points, bands at 2 k-points): 67 s on 16 vCPUs (AMD EPYC).", "HSE06 single point, 7 runs (cell with vacuum): from 30 s (28 atoms, 12 k-points) to 6.8 min (84 atoms, 8 k-points) on 16 vCPUs (AMD EPYC), summing to 26 min.", "Together these used 33 vCPU-hours.", "These runs were for 7 cuts of its faces together."]}}